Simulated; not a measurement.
{"formula": "Sr3Ca2(PO4)3F", "space_group": "P1", "property": "elastic stiffness", "method": {"name": "r²SCAN, from the stresses under strains of about 1% with the atoms relaxed, at 0 K", "program": "dft", "known_error": "In our tests of r²SCAN on semiconductors and insulators without moments, the bulk modulus was typically 6% from the measured one (167 crystals), and the shear modulus 4%, mostly too high (57)."}, "notes": ["The constants are the independent ones, in Voigt's notation, with x along a and y in the plane of a and b.", "The first three moduli are a polycrystal's, as Hill's means of Reuss's and Voigt's bounds, and they give the sound speeds and the Debye temperature. The hydrostatic bulk modulus is a single crystal's, in the limit of zero pressure. The minimum conductivity is Cahill's estimate of what vibrations alone would carry in the same solid fully disordered, at high temperature, and isn't the crystal's.", "An elastically stable crystal can still have unstable vibrations.", "The remaining notes are on the crystal's structure and ground state.", "The gap in r²SCAN is typically 20 to 30% too narrow, by our tests."], "structure": {"cell": {"a": 7.127, "b": 9.553, "c": 9.577, "alpha": 119.84, "beta": 90.12, "gamma": 90.12}, "sites": [["Sr", "1a", 0, 0, 0], ["Sr", "1a", -0.002, 0.7781, 0.2656], ["Sr", "1a", 0.2501, 0.3508, 0.92], ["Sr", "1a", 0.4962, 0.0334, 0.4917], ["Sr", "1a", 0.7506, 0.6848, 0.5826], ["Sr", "1a", 1.0061, 0.2757, 0.4914], ["Ca", "1a", 0.2522, 0.6954, 0.5829], ["Ca", "1a", 0.5054, 0.2616, 0.2432], ["Ca", "1a", 0.5008, 0.7635, 0.994], ["Ca", "1a", 0.7469, 0.3535, 0.9189], ["P", "1a", -0.0004, 0.0522, 0.6542], ["P", "1a", 0.005, 0.6193, 0.8806], ["P", "1a", 0.0064, 0.3863, 0.2226], ["P", "1a", 0.5064, 0.4157, 0.6178], ["P", "1a", 0.504, 0.9861, 0.8508], ["P", "1a", 0.5019, 0.6465, 0.2801], ["O", "1a", 0.0198, 0.6769, 0.7566], ["O", "1a", 0.0149, 0.869, 0.5892], ["O", "1a", 0.0248, 0.5103, 0.4036], ["O", "1a", 0.1804, 0.1174, 0.6188], ["O", "1a", 0.1857, 0.2828, 0.1603], ["O", "1a", 0.1832, 0.6658, 0.9867], ["O", "1a", 0.3284, 0.7566, 0.33], ["O", "1a", 0.3489, 0.3248, 0.4947], ["O", "1a", 0.3318, 0.9356, 0.9125], ["O", "1a", 0.4872, 0.9054, 0.6659], ["O", "1a", 0.471, 0.5995, 0.7086], ["O", "1a", 0.4881, 0.5436, 0.3636], ["O", "1a", 0.519, 0.1717, 0.9325], ["O", "1a", 0.5203, 0.3526, 0.7376], ["O", "1a", 0.5144, 0.5408, 0.0955], ["O", "1a", 0.6864, 0.3828, 0.5182], ["O", "1a", 0.6777, 0.9141, 0.8879], ["O", "1a", 0.6766, 0.7552, 0.3469], ["O", "1a", 0.8352, 0.0873, 0.572], ["O", "1a", 0.8383, 0.2729, 0.1941], ["O", "1a", 0.8341, 0.6983, 0.9914], ["O", "1a", 0.9708, 0.1429, 0.8384], ["O", "1a", 0.9821, 0.434, 0.7945], ["O", "1a", 0.9772, 0.4742, 0.1255], ["F", "1a", 0.0531, 0.0189, 0.256], ["F", "1a", 0.5343, 0.0112, 0.2254]], "relaxed_in": "r²SCAN", "starting_structure": "a calculated one from the Materials Project"}, "values": {"bulk_modulus_GPa": 84.3, "shear_modulus_GPa": 45.0, "young_modulus_GPa": 115, "poisson_ratio": 0.27, "elastically_stable": true, "elastic_constants_GPa": {"C11": 167, "C12": 52.9, "C13": 54.4, "C22": 142, "C23": 48.6, "C33": 141, "C44": 45.6, "C55": 39.0, "C66": 43.4, "C14": 1.0, "C15": -1.2, "C16": -0.7, "C24": 1.8, "C25": 0.8, "C26": -1.2, "C34": 0.7, "C35": -1.3, "C36": 0.6, "C45": -0.7, "C46": 0.0, "C56": 1.2}, "density_g_per_cm3": 3.8, "hydrostatic_bulk_modulus_GPa": 83.9, "bulk_modulus_bounds_GPa": [83.9, 84.6], "shear_modulus_bounds_GPa": [44.7, 45.2], "universal_anisotropy_index": 0.06, "bulk_over_shear_modulus": 1.87, "young_moduli_along_x_y_z_GPa": [137, 117, 115], "linear_compressibilities_along_x_y_z_per_TPa": [3.17, 4.38, 4.36], "longitudinal_sound_speed_km_per_s": 6.16, "transverse_sound_speed_km_per_s": 3.44, "mean_sound_speed_km_per_s": 3.83, "debye_temperature_K": 479, "minimum_lattice_thermal_conductivity_W_per_m_K": 1.3}, "ground_state": {"method": "r²SCAN", "program": "dft", "energy_above_hull_meV_per_atom": 4, "magnetic_order": "none"}, "run_times": {"this_property": ["r²SCAN relaxation in a fixed cell for the elastic constants, 13 runs (42 atoms, 36 k-points): from 35 s (4 steps) to 2.7 min (5 steps) on 16 vCPUs, summing to 18 min."]}}